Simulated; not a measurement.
{"formula": "BaCuSi2P3", "space_group": "P2_1/m", "property": "point defect", "of": {"defect": "Ge on P's site", "site": ["P", "4f", 0.3785, 0.5539, 0.2467]}, "method": {"name": "r²SCAN supercell at one k-point, searched from several starting structures in PBEsol, corrected for its size, and set against HSE06's band edges", "program": "VASP 6.6.1, with our DFT code for the band edges and the permittivity, and pydefect 0.10.1 for the correction", "known_error": "Twenty-four acceptors' levels were 0.26 eV from measured ones on average, and mostly too deep; formation energies were 0.5 eV off for Schottky and Frenkel pairs, nearly all in halides, and a like calculation of neutral oxygen vacancies was 0.8 eV off."}, "notes": ["Only the nearest neighbours are listed, so longer bonds may be left out."], "caution": "Some of these results are doubtful; see the notes after them.", "structure": {"cell": {"a": 4.56, "b": 10.198, "c": 6.97, "beta": 109.24}, "sites": [["Ba", "2e", 0.2207, 0.25, 0.0088], ["Cu", "2e", 0.4138, 0.25, 0.5973], ["Si", "4f", 0.231, 0.559, 0.5274], ["P", "2e", 0.9147, 0.25, 0.3685], ["P", "4f", 0.3785, 0.5539, 0.2467]], "relaxed_in": "r²SCAN", "starting_structure": "a calculated one from the Open Quantum Materials Database"}, "values": {"host_band_gap_eV": 1.14, "stable_charges": [0, -1], "further_charges_may_be_stable": true, "transition_levels": [{"charges": "0/-1", "above_valence_band_eV": 0.5, "below_conduction_band_eV": 0.64}], "formation_energy_with_fermi_level_at_valence_band_top_eV": {"0": 1.25, "-1": 1.75}, "formation_energy_with_fermi_level_in_mid_gap_eV": 1.18, "growth_for_these_energies": {"favours_the_defect": "most", "chemical_potentials_from_elements_at_0_K_eV": {"Ge": 0.0, "P": -0.5}, "in_equilibrium_with": ["the phases into which the crystal would decompose, in its place", "elemental Ge", "solid Cu₄Si from our own calculations", "solid BaSiP₂ from Alexandria", "solid CuSi₂P₃ from Alexandria", "solid Ba₃Si₄P₆ from the Materials Project"]}, "unpaired_electrons": {"0": 1, "-1": 0}, "capture_of_a_carrier": {"charge_before": 0, "captures": "electron", "zero_phonon_line_eV": 0.64, "relaxation_energy_eV": 0.2, "mean_phonon_energy_meV": 33, "huang_rhys_factor": 6.0, "classical_barrier_to_nonradiative_capture_eV": 0.24, "emission_peak_if_radiative_eV": 0.44, "emission_width_at_300_K_eV": 0.25}}, "ground_state": {"method": "r²SCAN", "program": "our DFT code", "energy_above_hull_meV_per_atom": 8, "magnetic_order": "none"}, "notes_on_the_results": {"notes": ["Charges from +1 to −1 were calculated, in a supercell of 56 atoms whose images lie 9.5 Å apart. There, at one mean-value k-point, away from Γ, VASP relaxed ten defect structures with PBEsol, and then, with r²SCAN, the best at each charge that the defect held. A relaxation stops, often at its first step in the second functional, once it is predicted to gain under 4 meV more in the first or 8 meV in the second, and that gain is counted. One that runs out of steps may have up to 50 meV left. The size correction (after Kumagai and Oba) uses a static permittivity of 13.0 to 17.2 by axis. Of two sites it is on the one that is lowest at a charge of −1, by 0.02 eV in PBEsol. Its other charges were started only there, and on another site its levels may differ.", "Aligned by the mean electrostatic potential, HSE06's valence-band top lies 0.28 eV below r²SCAN's, and its conduction-band bottom 0.07 eV above r²SCAN's, whose gap is 0.78 eV with the supercell's settings. Unless it is said below, a deep level stays put while those edges move, so its depth changes by that edge's shift.", "At a charge of −1, it has 2 Si at 2.39 to 2.42 Å and 1 Cu at 2.46 Å, where P had 2 Si at 2.27 Å and 1 Cu at 2.32 Å, and lies 0.3 Å off the site. At a charge of 0, with one unpaired electron and 40% of the atoms' spin on one Ge, it has 2 Si at 2.40 to 2.44 Å and 1 Cu at 2.47 Å, where P had 2 Si at 2.27 Å and 1 Cu at 2.32 Å. At a charge of +1, it has 2 Si at 2.39 to 2.43 Å and 1 Cu at 2.45 Å, where P had 2 Si at 2.27 Å and 1 Cu at 2.32 Å.", "These energies put the crystal 9 meV per atom above its competing phases of other formulas, which is within the functional's error, so it is taken as level with them, which narrows the chemical potentials' range or fixes them.", "At a charge of 0 the defect can capture an electron from the conduction-band bottom, which frees 0.64 eV. The atoms then move, by 2.6 amu^½ Å in mass-weighted distance, and give 0.20 eV to phonons, so the emission peaks at 0.44 eV. Of that relaxation, 0.06 eV is the correction for the cell's size, mostly for the ions' polarisation beyond it. The motion and its forces are only those within the cell. By the forces that set off that motion, the phonons' mean energy is 33 meV, and so the Huang–Rhys factor is 6.0. That makes the band 0.19 eV wide at half its height in the cold, and 0.25 eV at 300 K. The two states' parabolas cross 0.24 eV up, which is the classical barrier to capture without light. Any error in HSE06's gap passes into these energies. Stiff modes rule the phonons' mean energy, so the Huang–Rhys factor is a lower bound. In our tests in GaN, this method's emission peaks were 0.15 to 0.9 eV too low.", "The energy at a charge of +1 turns on whether one of its orbitals shifts with a band edge from r²SCAN to HSE06, so neither that nor its levels are settled. Whether a charge more positive than 0 is stable isn't known, since that turns on an energy that this method can't give.", "These numbers aren't settled, and are only for information. With the Fermi level at the valence-band top, the formation energy came out at 1.18 eV at a charge of +1. Counted from the valence-band top, the runs put the level (+1/0) at 0.07 eV.", "The remaining notes are on the crystal's structure and ground state.", "At its size, the gap in r²SCAN is typically 20 to 40% too narrow, by our tests, and can be under half the real one."]}, "run_times": {"this_property": ["Our DFT code, r²SCAN single point (14 atoms, 40 k-points): 11 s on 4 vCPUs (AMD EPYC).", "Our DFT code, HSE06 single point with band energies (14 atoms, 48 k-points, bands at 2 k-points): 2.7 min on 16 vCPUs (AMD EPYC).", "Our DFT code, r²SCAN single point with band energies (14 atoms, 81 k-points, bands at 4 k-points): 10 s on 4 vCPUs (AMD EPYC).", "Our DFT code, r²SCAN DFPT Γ-point phonons, permittivity and Born charges with their ground state (14 atoms, 90 k-points, further k-points of its own for the field's response): 2.5 min on 16 vCPUs (AMD EPYC).", "pydefect, finite-size charge corrections, 42 runs: 2 to 4 s each on 4 vCPUs, summing to 1.9 min.", "Its runs, timed or not, include those on the perfect crystal, and any on an element, but not those behind its hull of competing phases."]}}